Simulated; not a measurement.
{"formula": "Co2FeGa", "space_group": "Fm-3m", "property": "relaxed structure and ground state", "method": {"name": "r²SCAN0", "program": "dft", "in_general": "The crystal is relaxed with density functional theory in a plane-wave PAW code, using r²SCAN0, a hybrid of r²SCAN with a quarter of exact exchange, with spin. DFT starts from a learned potential's guess (PET-MAD or PET-OMat) where that lies near the starting structure, and from the starting structure too where the guess goes far. A few collinear magnetic orders are tried wherever a moment survives, and the relaxation keeps the starting symmetry unless such an order lowers it. All this is at 0 K, for perfectly ordered crystals, without zero-point energy, spin–orbit coupling, a Hubbard U or long-range dispersion forces. Here r²SCAN relaxes each crystal first and searches its magnetic orders. r²SCAN0 then relaxes it again on a coarser k-mesh, and its energy is corrected to the usual mesh by the change that r²SCAN shows between the two. In HSE06, where we tested it, that leaves an error of about 2 meV per atom in an insulator, and up to 20 in a metal. Where both functionals give a crystal no moments and a gap of over 0.15 eV, and r²SCAN shows that the coarser mesh displaces its structure, that is corrected in the same way.", "caveats": ["In a magnetic alloy or element, r²SCAN0 has several states of the d orbitals, and one of lower symmetry may lie below this one. In our tests in HSE06 one did in four of eight such metals, by 0.04 to 0.21 eV per atom. Opposed spins can themselves lower the symmetry and reach such a state, so the difference between the two orders may be off by as much.", "The hcp Co that was compared keeps the crystal's symmetry. In our tests in HSE06, a state of its d orbitals with lower symmetry lay up to 0.11 eV per atom below that, though still above fcc Co."]}, "notes": ["In a magnetic alloy or element, r²SCAN0 has several states of the d orbitals, and one of lower symmetry may lie below this one. In our tests in HSE06 one did in four of eight such metals, by 0.04 to 0.21 eV per atom. Opposed spins can themselves lower the symmetry and reach such a state, so the difference between the two orders may be off by as much.", "r²SCAN0 began from r²SCAN's result, and ran on a coarser k-mesh. Its energy is corrected to the usual mesh by the change that r²SCAN shows between the two, which in a metal leaves it uncertain by 5 to 20 meV per atom.", "The hcp Co that was compared keeps the crystal's symmetry. In our tests in HSE06, a state of its d orbitals with lower symmetry lay up to 0.11 eV per atom below that, though still above fcc Co."], "structure": {"cell": {"a": 5.861}, "sites": [["Co", "8c", 0.25, 0.25, 0.25], ["Fe", "4a", 0, 0, 0], ["Ga", "4b", 0.5, 0.5, 0.5]], "relaxed_in": "r²SCAN0", "starting_structure": "a measured one from the Crystallography Open Database", "before_relaxation": {"space_group": "Fm-3m", "cell": {"a": 5.737}, "sites": [["Co", "8c", 0.25, 0.25, 0.25], ["Fe", "4a", 0, 0, 0], ["Ga", "4b", 0.5, 0.5, 0.5]]}}, "values": {"volume_Å3_per_atom": 12.58, "density_g_per_cm3": 8.03, "formation_energy_eV_per_atom": -0.296, "band_gap_eV": 0.0, "magnetic_order": "ferromagnetic", "net_spin_moment_μB_per_formula_unit": 7.0, "largest_atomic_spin_moment_μB": 3.45}, "measured": ["Measured at an unlisted temperature: a = 5.737 Å (Buschow et al., Journal of Magnetism and Magnetic Materials 38, 1, 1983; COD 1524168). The relaxed volume is 6.6% larger."], "notes_on_the_results": {"notes": ["Relaxed Co₂FeGa: space group Fm-3m, 4 atoms in the primitive cell, 12.58 Å³ per atom, 8.03 g/cm³", "Neighbours: Co has 4 Fe at 2.54 Å, 4 Ga at 2.54 Å and 6 Co at 2.93 Å. Fe has 8 Co at 2.54 Å and 6 Ga at 2.93 Å. Ga has 8 Co at 2.54 Å and 6 Fe at 2.93 Å.", "Formation energy: −0.296 eV per atom, from hcp Co (space group P6_3/mmc, antiferromagnetic in the lowest state that our search found in r²SCAN0, unlike the real metal), ferromagnetic bcc Fe (space group Im-3m) and α-Ga (space group Cmce).", "Magnetism: ferromagnetic, with a net moment of 7.00 μB per formula unit (μ₀M = 1.622 T). The moments within atomic spheres, whose radii are about 0.4 of each atom's shortest bond and so grow with it, are Co 1.98, Fe 3.45, Ga −0.06 μB. r²SCAN searched the magnetic orders from nine collinear starts, and its best with opposed spins was then relaxed in r²SCAN0 too. In r²SCAN0 that lies 33 meV per Co or Fe atom above parallel spins, give or take 27 on these k-meshes. In r²SCAN itself, the best order with opposed spins lies 150 meV per Co or Fe atom above parallel spins.", "r²SCAN had relaxed the crystal to 11.40 Å³ per atom.", "Band gap (r²SCAN0): none, so it is a metal."]}, "run_times": {"this_calculation": ["r²SCAN single point, 15 runs: from 3 s (4 atoms, 9×9×9 k-mesh, light settings) to 39 s (16 atoms, 216 k-points, spin-polarised, light settings) on 4 vCPUs, summing to 3.3 min.", "r²SCAN relaxation, 5 runs (spin-polarised): from 8 s (4 atoms, 9×9×9 k-mesh, 4 steps) to 18 s (8 atoms, 392 k-points, 6 steps) on 4 vCPUs, summing to 70 s.", "r²SCAN relaxation (16 atoms, 210 k-points, spin-polarised, 7 steps): 5 s on one H100 GPU.", "r²SCAN single point, 3 runs (spin-polarised, light settings): from 15 s (4 atoms, 9×9×9 k-mesh) to 1.9 min (8 atoms, 432 k-points) on 4 vCPUs, summing to 2.8 min.", "r²SCAN0 single point, 6 runs (spin-polarised): from 95 s (4 atoms, 8×8×8 k-mesh) to 11 min (8 atoms, 256 k-points) on 16 vCPUs (Intel Xeon), summing to 26 min.", "r²SCAN0 relaxation, 2 runs (spin-polarised): 13 min (4 atoms, 8×8×8 k-mesh, 11 steps) and 17 min (8 atoms, 256 k-points, 7 steps) on 16 vCPUs.", "Together these used 16 vCPU-hours and 5 s of an H100."]}}